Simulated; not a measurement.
{"formula": "ZnAl2O4", "space_group": "Fd-3m", "property": "the electronic and static permittivities, Born charges and optical vibrations at Γ", "method": {"name": "the dielectric response, starting from the crystal as relaxed in PBE+D3", "program": "our DFT code", "run_in": "PBE+D3", "as_run": ["Our DFT code calculated the response to a field and the vibrations at Γ by perturbation theory in PBE+D3, for the relaxed crystal."], "by_quantity": ["birefringence: PBE+D3, of the electrons alone, at long wavelengths; in size", "refractive index: PBE+D3, of the electrons alone, at long wavelengths"], "in_general": "Perturbation theory gives the electronic permittivity and, except in most magnets, the Born charges. Where it can't take the ground state's functional, another stands in. Harmonic vibrations give the ions' part. Against measurements, r²SCAN's electronic permittivity was typically 5% off (HSE06's 2%), at worst 31% high or 66% low, and the top frequency 3%. Across 120 crystals, r²SCAN's static permittivity was typically 4% off below 20, and 21% above. Our DFT code gives the electrons' response and force constants. A repeat uses VASP. Our own scripts take slopes where runs give only forces or Berry phases, impose symmetry and sum rules, find the modes, and apply Gonze and Lee's formulas."}, "notes": ["Our DFT code calculated the response to a field and the vibrations at Γ by perturbation theory in PBE+D3, for the relaxed crystal."], "structure": {"origin_choice": 2, "cell": {"a": 8.118}, "sites": [["Zn", "8a", 0.125, 0.125, 0.125], ["Al", "16d", 0.5, 0.5, 0.5], ["O", "32e", 0.2641, 0.2641, 0.2641]], "relaxed_in": "PBE+D3", "starting_structure": "a measured one from the Crystallography Open Database"}, "values": {"electronic_permittivity": 3.45, "static_permittivity": 9.1, "refractive_index": 1.858, "birefringence": 0, "lowest_optical_vibration_at_Γ_in_cm⁻¹": 188, "highest_vibration_at_Γ_without_the_longitudinal_shift_in_cm⁻¹": 755, "highest_vibration_at_Γ_with_the_longitudinal_shift_in_cm⁻¹": 803}, "notes_on_the_results": {"notes": ["Electronic permittivity ε∞, with the ions held: 3.45. Well below the gap and above the vibrations, the mean gives a refractive index of 1.858.", "Born charges in e, as means over directions: Zn +2.11, Al +2.92, O −1.98 (principal values −2.26, −1.85 and −1.85).", "Static permittivity, with the ions free and the cell held: 9.09. Of the 5.64 that the ions add to the mean, 3.47 comes from the vibration at 470 cm⁻¹ (kinetic energy 61% Al and 36% O), 0.87 from that at 212 cm⁻¹ (55% Zn, 23% O and 22% Al) and 0.71 from that at 532 cm⁻¹ (51% O and 44% Al). The polar vibrations' mean frequency, weighted by what each adds and taken over inverse squares, is 380 cm⁻¹.", "Optical vibrations at Γ, without the longitudinal shift, in cm⁻¹: 188 (×3), 212* (×3), 246 (×3), 350 (×3), 382 (×2), 408 (×2), 458 (×3), 470* (×3), 492 (×3), 532* (×3), 585 (×2), 638 (×3), 641* (×3), 652, 746, 755. Those marked * are infrared-active. The lowest one's kinetic energy is 94% Zn, and the highest one's 100% O. With the field that a long polar wave brings, the highest frequency in any direction is 803 cm⁻¹, and that vibration's kinetic energy is 56% O and 42% Al."]}, "run_times": {"this_calculation": ["Our DFT code, PBE+D3 DFPT Γ-point phonons, permittivity and Born charges with their ground state (14 atoms, 4×4×4 k-mesh, 4×4×4 k-mesh for the field's response in a reduced basis): 78 s on 4 vCPUs (Intel Xeon)."]}}